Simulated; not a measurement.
{"formula": "Mg3Ag2Bi", "space_group": "P4/mmm", "property": "relaxed structure and formation energy", "method": {"name": "r²SCAN", "program": "dft", "known_error": "On alloys and other crystals with few anions or none in our tests, it missed measured formation enthalpies by 0.05 eV per atom and volumes by 1.5% on average. Its competing phases and elements may have used any of our builds. Put on one zero, their energies agreed within 0.13 meV per atom in nine of ten, but about one magnetic run in fifty ended in another state."}, "notes": ["A learned potential took the relaxation's first steps, and DFT finished it. No distortion of lower symmetry was looked for, except any that an order of spins or orbitals brings, so the crystal may be unstable against one.", "The values with spin–orbit coupling rest on a further run, with no atom moved. All the others leave it out.", "The hull is built from a list of measured and predicted phases of these elements, in the same method. Most of those were relaxed by a learned potential and then loosely by DFT, which in a few left the potential's cell as it was.", "In our tests the cohesive energies of 22 transition metals missed by 0.4 eV per atom on average, and a compound carries its elements' errors in proportion.", "Without spin–orbit coupling, which lowers free atoms of Tl, Pb, Bi and Po, the cohesive energy is too high.", "The states at the Fermi level are averaged over about 0.1 eV.", "A label such as Mg1 counts that element's sites, in the structure's order.", "The formation energy is relative to hcp Mg, fcc Ag and rhombohedral Bi.", "Our list of phases has no other structure of this formula, so none was compared."], "structure": {"cell": {"a": 3.358, "c": 11.162}, "sites": [["Mg", "1a", 0, 0, 0], ["Mg", "2g", 0, 0, 0.2882], ["Ag", "2h", 0.5, 0.5, 0.1421], ["Bi", "1d", 0.5, 0.5, 0.5]], "relaxed_in": "r²SCAN", "before_relaxation": {"source": "a calculated one from the Alexandria database", "space_group": "P4/mmm", "cell": {"a": 3.4, "c": 11.162}, "sites": [["Mg", "1a", 0, 0, 0], ["Mg", "2g", 0, 0, 0.288], ["Ag", "2h", 0.5, 0.5, 0.1433], ["Bi", "1d", 0.5, 0.5, 0.5]]}}, "values": {"formation_energy_eV_per_atom": -0.147, "energy_above_hull_meV_per_atom": 98, "cohesive_energy_eV_per_atom": 2.34, "band_gap_eV": 0.0, "states_at_fermi_level_per_eV_per_atom": 0.27, "unenhanced_sommerfeld_coefficient_mJ_per_K2_per_mol_of_atoms": 0.64, "density_g_per_cm3": 6.57, "volume_Å3_per_atom": 20.98, "magnetic_order": "none", "formation_energy_with_spin_orbit_eV_per_atom": -0.138, "band_gap_with_spin_orbit_eV": 0.0, "states_at_fermi_level_with_spin_orbit_per_eV_per_atom": 0.27, "dimensions_of_bonding": 3, "is_polar": false, "nearest_neighbours_Å": {"Mg–Ag": 2.86, "Mg–Bi": 3.35}, "neighbours": {"Mg1": "8 Ag at 2.86 Å and 6 Mg (2 at 3.22 and 4 at 3.36 Å)", "Mg2": "4 Ag at 2.88 Å, 5 Mg (1 at 3.22 and 4 at 3.36 Å) and 4 Bi at 3.35 Å", "Ag": "8 Mg (4 at 2.86 and 4 at 2.88 Å) and 5 Ag (1 at 3.17 and 4 at 3.36 Å)", "Bi": "8 Mg at 3.35 Å and 4 Bi at 3.36 Å [cuboctahedron]"}, "shortest_distances_of_other_pairs_Å": {"Ag–Bi": 3.99}, "lowest_mixture_of_other_formulas": [{"formula": "Mg3Bi2", "space_group": "Ia-3", "share_of_atoms": 0.417, "formation_energy_eV_per_atom": -0.324, "structure_is_from": "the Materials Project"}, {"formula": "MgAg", "space_group": "Pm-3m", "share_of_atoms": 0.417, "formation_energy_eV_per_atom": -0.211, "structure_is_from": "the Materials Project"}, {"formula": "MgAg3", "space_group": "Cmcm", "share_of_atoms": 0.167, "formation_energy_eV_per_atom": -0.13, "structure_is_by_analogy": true}], "energy_above_that_mixture_meV_per_atom": 98}, "notes_on_the_results": {"notes": ["No lower state came from starting with parallel spins."]}, "run_times": {"relaxation_and_ground_state": ["The learned potential PET-MAD, first guess at the structure, which DFT may not use (6 atoms): 9 s on 4 vCPUs (AMD EPYC).", "r²SCAN single point, 5 runs (6 atoms): from 9 s (256 k-points, light settings) to 20 s (726 k-points) on 4 vCPUs (Intel Xeon), summing to 71 s.", "r²SCAN relaxation (6 atoms, 288 k-points, 6 steps): 19 s on 4 vCPUs (Intel Xeon).", "r²SCAN relaxation (6 atoms, 726 k-points, 5 steps): 10 s on 16 vCPUs (Intel Xeon).", "r²SCAN single point with band energies (6 atoms, 392 k-points, bands at 164 k-points): 30 s on 4 vCPUs (Intel Xeon).", "r²SCAN single point with density of states (6 atoms, 144 k-points, 1,152-point k-mesh for the density of states): 20 s on 4 vCPUs (Intel Xeon).", "r²SCAN+SOC single point with density of states (6 atoms, 144 k-points, 1,152-point k-mesh for the density of states): 12 s on 16 vCPUs (Intel Xeon).", "Together these used 16 vCPU-minutes."]}}